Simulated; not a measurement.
{"formula": "K3AcU2Te6", "space_group": "C2/m", "property": "refractive index and optical absorption", "method": {"name": "r²SCAN+rVV10 by independent particles, moved to HSE06's gap, without excitons, local fields, phonons or spin–orbit coupling", "program": "dft", "known_error": "In our test on PbTe, whose gap spin–orbit coupling nearly closes, this method falsely made it a solar cell of 28% efficiency."}, "notes": ["Spin–orbit coupling, which is left out, splits a partly filled f shell, and may change the gap and this spectrum markedly.", "The onsets share the error of HSE06's gap. We have no test on such magnets, and in our tests on four magnetic dioxides of actinides HSE06 missed the measured gap by 0.3 eV on average.", "Coordinates of k are in the reciprocal axes of the conventional cell.", "The remaining notes are on the crystal's structure and ground state.", "A partly filled 5f shell has several states in r²SCAN, and a calculation can end in one that is up to 0.1 eV per atom above the lowest, with another gap and another ranking of the magnetic orders.", "The ground state's moments on uranium are the spins alone, without the orbital moments that spin–orbit coupling brings. The real moments on uranium, and their order, may be quite different, or they may vanish.", "The ground state's two gaps alone don't show whether spin–orbit coupling has inverted the bands.", "With spin–orbit coupling a gap in r²SCAN+rVV10 is usually too narrow, unless the bands are inverted, so it needn't be nearer the real one than the gap without.", "r²SCAN+rVV10 can choose the wrong magnetic order, or give one to a crystal that really has none."], "caution": "Some of these results are doubtful; see the notes after them.", "structure": {"cell": {"a": 8.1, "b": 14.03, "c": 8.544, "beta": 108.45}, "sites": [["K", "2a", 0, 0, 0], ["K", "4g", 0, 0.3364, 0], ["Ac", "2d", 0, 0.5, 0.5], ["U", "4h", 0, 0.1671, 0.5], ["Te", "4i", 0.2291, 0, 0.7207], ["Te", "8j", 0.2463, 0.3279, 0.7217]], "relaxed_in": "r²SCAN+rVV10", "starting_structure": "a calculated one from the Alexandria database"}, "values": {"refractive_index_at_long_wavelengths": 2.48, "electronic_permittivity": 6.16, "refractive_index_at_589_nm": 2.3, "refractive_index_at_589_nm_by_polarisation": {"along b": 2.29, "at 3° from a": 2.31, "nearly perpendicular to the ab plane": 2.32}, "birefringence_at_long_wavelengths": 0.258, "birefringence_at_589_nm": 0.023, "abbe_number": null, "onset_of_direct_absorption_at_1_per_μm_eV": 1.29, "onset_above_band_gap_eV": 0.35, "onset_of_direct_absorption_at_10_per_μm_eV": 1.67, "direct_absorption_at_589_nm_per_μm": 4.0, "efficiency_of_an_ideal_solar_cell_0.5_μm_thick_by_direct_absorption_percent": 20.3}, "ground_state": {"method": "r²SCAN+rVV10", "program": "dft", "energy_above_hull_meV_per_atom": 5, "magnetic_order": "ferromagnetic", "kind_of_order_is_decided_in_this_method": false}, "notes_on_the_results": {"notes": ["Spin–orbit coupling takes much of r²SCAN+rVV10's gap, so this spectrum, which lacks it, may be far from the real one.", "Every transition is moved up by 0.84 eV, which makes the least direct gap 1.29 eV, as in HSE06. The band gap in HSE06 is 0.93 eV, and without phonons nothing is absorbed between the two.", "The transition across r²SCAN+rVV10's least direct gap, at the zone-boundary point k = (0, 1, 0), is weak: its Kane energy 2|p|²/m is 0.28 eV, as a mean over polarisations. The first transition at that point whose mean Kane energy is 1 eV or more lies 2.02 eV higher.", "The polarisations' onsets lie close together: their spread, from where one reaches 1 per μm to where all do, is 0.05 eV.", "Up to 8 eV, the mean ε₂, smoothed by 0.1 eV, has peaks of 2.7 at 1.6 eV, 6.8 at 4.1 eV and 9.2 at 6.5 eV.", "Light of 589 nm lies above the direct gap, so the index there is the real part of a complex one, which we haven't tested and which can change fast with the wavelength. The mean index rises by 0.1702 from 656 to 486 nm, for an Abbe number of 7.7, which doesn't count, since the crystal absorbs at or near those wavelengths.", "Sunlight (AM1.5G) offers 51.6 mA/cm² above the band gap of 0.93 eV, of which a film 500 nm thick on a mirror, with no reflection at its front, absorbs 34.6 by direct transitions. With only the radiative loss of a perfect absorber with that gap, a film's efficiency would be 20.3%. With so indirect a gap a real film also absorbs with a phonon's help, as silicon does, and could be far more efficient. That is as uncertain as the absorption near the edge.", "The shift exceeds the gap that it corrects, so the strength of the absorption near the edge is uncertain. Where that absorption is strong, the index is uncertain too, even at long wavelengths. In a magnet one shift for all transitions is crude, and those within an ion's own shell, which colour many such crystals, are missing. With uranium, spin–orbit coupling could lower the edge by anything from almost nothing to about 1.2 eV, and no value from this spectrum is corrected for that. If p, d or f levels of uranium and Te form a band edge, spin–orbit coupling mixes them, which can brighten a weak or forbidden transition, though not one that parity forbids. r²SCAN+rVV10 misplaces the f levels of uranium, so the transitions from or to them are unreliable.", "The remaining notes are on the crystal's structure and ground state.", "The magnetic order is undecided, since the lowest states are too close to rank with confidence.", "The gap depends on the order: in r²SCAN+rVV10 and on the same k-points, another state, with opposed spins and no net moment, has a gap that is 0.10 eV wider.", "In r²SCAN+rVV10, a gap as narrow as this crystal's is often half the real one, or less."]}, "run_times": {"this_property": ["HSE06 single point with band energies, 2 runs (12 atoms, 12 k-points, bands at 5 k-points, spin-polarised): 6.4 to 13 min each on 32 vCPUs (Intel Xeon).", "PBEsol+U single point, 2 runs (12 atoms, 6 k-points, spin-polarised): 38 to 84 s each on 4 vCPUs (Intel Xeon).", "PBEsol+U search for the lowest filling of the orbitals (12 atoms, 6 k-points, spin-polarised, light settings): 6.8 min on 4 vCPUs (Intel Xeon).", "r²SCAN+rVV10 single point with independent-particle optics (12 atoms, 100 k-points, 114 empty bands, k·p interpolation between the k-points, spin-polarised): 17 min on 32 vCPUs (Intel Xeon).", "r²SCAN+rVV10 single point with independent-particle optics (12 atoms, 100 k-points, 1 k-point for the optics, 53 empty bands, spin-polarised): 10 min on 16 vCPUs (Intel Xeon).", "Together these used 23 vCPU-hours."]}}